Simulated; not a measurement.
{"title": "HF breaking the Si–O back bond of (*O)₂Si(OH)₂, with a neighbouring group of the surface as the proton's relay, on α-quartz SiO₂(0001) with 9.7 geminal silanols per nm²", "sort": "cleavage of a back bond", "process": "chemical etching, by neutral molecules or atoms in a vacuum, with no ions, light or solvent", "equation": "(*O)₂Si(OH)₂ + HF(g) → (*O)SiF(OH)₂ + *OH", "notation": "A star marks an atom that is bound to the rest of the solid, a dot a dangling bond, and (g) one molecule or atom in the gas.", "surface": "α-quartz SiO₂(0001) with 9.7 geminal silanols per nm².", "molecules": ["HF, hydrogen fluoride"], "series": [{"series": "A molecule breaks one of a surface atom's bonds (the proton's relay: a group of the surface; the surface: α-quartz SiO₂(0001) with 9.7 geminal silanols per nm²; the site: 1; the bond: to *O (a back bond); the atom's end groups: (OH)₂; the atom's bonds to the solid: 2)", "what_changes": "the etchant", "here": "HF"}, {"series": "A molecule breaks one of a surface atom's bonds (the etchant: HF; the surface: α-quartz SiO₂(0001) with 9.7 geminal silanols per nm²; the site: 1; the bond: to *O (a back bond); the atom's end groups: (OH)₂; the atom's bonds to the solid: 2)", "what_changes": "the proton's relay", "here": "a group of the surface"}, {"series": "A molecule breaks one of a surface atom's bonds (the etchant: HF; the proton's relay: a group of the surface; the surface: α-quartz SiO₂(0001) with 9.7 geminal silanols per nm²; the site: 1; the bond: to *O (a back bond); the atom's bonds to the solid: 2)", "what_changes": "the atom's end groups", "here": "(OH)₂"}, {"series": "A molecule breaks one of a surface atom's bonds (the etchant: HF; the proton's relay: a group of the surface; the atom's end groups: (OH)₂; the atom's bonds to the solid: 2; the kind of bond: one to the solid)", "what_changes": "the surface and its site", "here": "α-quartz SiO₂(0001) with 9.7 geminal silanols per nm²; site 1; (*O)₂Si(OH)₂; bond to *O (a back bond)"}], "method": {"slab": "The slab was cut from the bulk crystal, with five planes of Si. Its lowest layers are held at the bulk's places, and their cut bonds are capped with OH. Its top was annealed with the learned potential PET-MAD-S 1.6, and r²SCAN+rVV10 then chose among several forms. For this record DFT relaxed all but the 56 held atoms of the slab's 147 (Si₃₅H₂₈O₈₄), in a periodic cell of 12.88 by 12.88 Å at 120° (1.44 nm²) that is 25 Å high.", "dft": "Plane-wave PAW DFT, with a cutoff of 570 eV (around which the plane waves fade out), the Γ point alone, Gaussian smearing of 0.01 eV and a dipole correction. Each gas is one molecule in a box, at the same cutoff. Structures were converged on r²SCAN+rVV10's own forces, to 0.03 eV/Å unless a doubt says otherwise, by our optimiser, in which a learned potential only chooses the next point. Each energy is then a single point with a search for lower electronic states, magnetic ones included. The values in HSE06-D3(BJ), rev-vdW-DF2, RPBE and ωB97M-V are such single points on r²SCAN+rVV10's structures, and not those methods' own minima or saddles. RPBE has no dispersion term, so can put a state that dispersion binds, as it does a large adsorbed molecule, far too high.", "search": "Paths were searched with the potential PET-MAD (PET-MAD-S 1.6, learned from r²SCAN without spin), with D3(BJ) added. From 4 choices of reacting atoms it relaxed 176 poses with the bonds half made, tried to climb from 5 of them to saddles, and drove the bonds from 16 other starts, and found 12 paths, repeats included. 7 of the lowest paths were then tried in DFT. The record gives one that runs downhill from the gas if there is one, and otherwise the lowest, preferring those without side reactions. Each saddle has a negative curvature in DFT, and was followed down on both sides. A lower path, or another reaction altogether, may exist. Any barrier between the gas and the path's start wasn't searched for in DFT. Beside those counts, a second search from 24 new starts, with another learned potential, offered DFT two further paths. The lowest product was also sought by a second search, from new starts. Paths were only sought at the bonds that have a relay nearby, but products at any of the site's like bonds.", "clusters": "A value “on a cluster” is the slab's in ωB97M-V, plus the named method's less ωB97M-V's on H11FO5Si3, which is cut from each structure around the reacting atoms, with H on its 7 cut bonds. A gas is its own cluster. Those runs are the DFT code's, all-electron and scalar-relativistic, with the functionals in x2c-TZVPPall with added diffuse functions, and with no counterpoise correction. CCSD(T) is on restricted Hartree–Fock orbitals, with a frozen core and frozen natural orbitals, in x2c-TZVPPall, and MP2 adds the step to x2c-QZVPPall with diffuse functions, without extrapolating. Whatever the cluster leaves out, such as most of a molecule's binding by dispersion, stays the hybrid's. As a test of the cut, the change from r²SCAN+rVV10 to ωB97M-V in the barrier differs by 0.08 eV between cluster and slab, or 5% of that value. The lowest product has a cluster of its own, around its reacting atoms and any other changed bonds, which is cut from the surface before the step too. No test of that cut is given.", "zero_point_terms": "They are harmonic, from the vibrations of 13 atoms at and around the reacting bonds, with all the others held.", "warnings": "The optimiser's points go through the program's interface for dynamics, which can warn of a trajectory's energy whenever the search jumps to an unrelated structure. A real change of electronic state at a given structure shows against its single point, and is then listed as a doubt."}, "known_errors": ["Where 17 saddles from the same search were set against experiments, mostly for small molecules on silicon and metals, r²SCAN+rVV10's energy from the gas was off by 0.38 eV on average (70% of their mean size), and too low in 16. Against seven measured activation energies of eliminations from silanes, halodisilanes and germanes in the gas, r²SCAN+rVV10 with zero-point terms was off by 0.18 eV on average (8%), and missed our mark on the changes between like reactions (0.28 eV off, or about 100% of their mean size). On those molecules ωB97M-V (7%) and CCSD(T) (5%) met our marks. The highest step of one atom's removal didn't predict the measured activation energies of eight whole etches of Si and SiO₂, and missed our mark. Three of those, all by halogens or their atoms, had a stage for which no path to a stable product was found, and the other five were off by 0.8 eV on average (about 80%).", "In a random 44 steps with a whole barrier, a harder search from another seed moved that by a mean 0.04 eV (3%), and lowered no highest saddle by over 0.05 eV, but in two it found only a barrier 0.3 or 0.5 eV (5 or 48%) higher. Of eight with a partial or stray path, it lowered one by 1.05 eV (75% of those barriers' mean). Of 11 with no barrier, it gave a saddle in one. ", "Energies are electronic ones, extrapolated to no smearing, with no zero-point, thermal or entropy terms and no spin–orbit coupling. They hold for this slab and coverage, and the slab's size wasn't varied for this case."], "doubts": ["Some of these results are doubtful; see the notes after them."], "reacting_bonds": {"mechanism_searched": "The reacting Si atom gains F, and the O atom from which it parts gains H. The proton goes by way of a neighbouring group of the surface, which takes it and gives up one of its own.", "site_and_mechanism": "by a relay", "bonds_to_form": ["Si85–F148", "O122–H149", "O78–H129"], "bonds_to_break": ["F148–H149", "O122–H129", "Si85–O78"]}, "outcome": "Two saddles were found on the path.", "values": [{"quantity": "barrier", "definition": "The energy of saddle 1 less that of the adsorbed complex. It's the path's largest rise from a minimum to a later saddle. The path itself starts 0.51 eV above the latter, and no barrier between those two was calculated.", "eV": {"r²SCAN+rVV10": 1.77, "CCSD(T) on a cluster": 1.92, "HSE06-D3(BJ)": 1.95, "rev-vdW-DF2": 1.79, "RPBE": 2.04, "ωB97M-V": 1.83}, "agreement": "The slab's 4 methods with dispersion span 0.18 eV, or 10% of r²SCAN+rVV10's value.", "zero_point_term_to_add_eV": {"r²SCAN+rVV10": -0.08}}, {"quantity": "saddle's energy from the gas", "definition": "The energy of saddle 1 less that of the reactants apart. It's negative where the saddle lies below the gas's level.", "eV": {"r²SCAN+rVV10": 1.19, "CCSD(T) on a cluster": 1.47, "HSE06-D3(BJ)": 1.39, "rev-vdW-DF2": 1.25, "RPBE": 1.75, "ωB97M-V": 1.37}, "agreement": "The slab's 4 methods with dispersion agree on the sign, and span 0.20 eV, or 17% of r²SCAN+rVV10's value. RPBE, without dispersion, has the same sign as r²SCAN+rVV10.", "zero_point_term_to_add_eV": {"r²SCAN+rVV10": 0.0}}, {"quantity": "reverse barrier", "definition": "The energy of saddle 1 less that of the path's end. It's the largest such rise on the way back from the path's end.", "eV": {"r²SCAN+rVV10": 0.76, "CCSD(T) on a cluster": 0.93, "HSE06-D3(BJ)": 0.81, "rev-vdW-DF2": 0.66, "RPBE": 0.96, "ωB97M-V": 0.86}, "agreement": "The slab's 4 methods with dispersion span 0.20 eV, or 26% of r²SCAN+rVV10's value.", "zero_point_term_to_add_eV": {"r²SCAN+rVV10": -0.07}}, {"quantity": "adsorption energy", "definition": "The energy of the adsorbed complex less that of the reactants apart. It's negative where the gas binds, before it reacts. Only places near the reacting sites were searched.", "eV": {"r²SCAN+rVV10": -0.58, "CCSD(T) on a cluster": -0.45, "HSE06-D3(BJ)": -0.55, "rev-vdW-DF2": -0.55, "RPBE": -0.29, "ωB97M-V": -0.46}, "agreement": "The slab's 4 methods with dispersion agree on the sign, and span 0.12 eV, or 21% of r²SCAN+rVV10's value. RPBE, without dispersion, has the same sign as r²SCAN+rVV10.", "zero_point_term_to_add_eV": {"r²SCAN+rVV10": 0.08}}, {"quantity": "reaction energy", "definition": "The energy of the path's end less that of the reactants apart. It's negative where the step releases energy. The product is the minimum in which this path ends, and may not be the lowest.", "eV": {"r²SCAN+rVV10": 0.43, "CCSD(T) on a cluster": 0.54, "HSE06-D3(BJ)": 0.58, "rev-vdW-DF2": 0.59, "RPBE": 0.79, "ωB97M-V": 0.51}, "agreement": "The slab's 4 methods with dispersion agree on the sign, and span 0.16 eV, or 37% of r²SCAN+rVV10's value. RPBE, without dispersion, has the same sign as r²SCAN+rVV10.", "zero_point_term_to_add_eV": {"r²SCAN+rVV10": 0.07}}, {"quantity": "reaction energy to the lowest product found", "definition": "The same equation's energy, to the lowest product of a separate search over sites and conformers, which a learned potential proposed and DFT relaxed. No path to that product was calculated. This case's series take this value. Its route or site: by a relay. In it O77 is bonded to H145 and Si70; Si85 is bonded to F148, O78, O120 and O140; O138 is bonded to H149 and Si90; H145 is bonded to O77; F148 is bonded to Si85; H149 is bonded to O138.", "eV": {"r²SCAN+rVV10": -0.29, "CCSD(T) on a cluster": -0.16, "HSE06-D3(BJ)": -0.12, "rev-vdW-DF2": -0.15, "RPBE": 0.07, "ωB97M-V": -0.21}, "agreement": "The slab's 4 methods with dispersion agree on the sign, and span 0.17 eV, or 59% of r²SCAN+rVV10's value. RPBE, without dispersion, has the opposite sign to r²SCAN+rVV10."}], "rate_constants": {"about": "log₁₀ of rates in s⁻¹ over one saddle at one site, by harmonic transition-state theory. Each takes its method's energies, and r²SCAN+rVV10's quantum vibrations of the atoms that the zero-point terms cover, with those under 50 cm⁻¹ raised to that. The spread is that of the methods with dispersion. It isn't the whole error, since tunnelling, other paths, anharmonic motion and the other atoms' entropy are left out. None is given where a barrier is too low for the theory, or from a molecule that the method binds by under 3kT. They haven't been checked against measurements, and aren't rates of growth or etching.", "tables": [{"of": "From the gas over saddle 1. It's for a free site and an ideal gas at 1 Torr, and holds while adsorbed molecules mostly desorb again. None is given where they would mostly fill the site.", "rates": [{"celsius": 25, "log10_per_second": {"r²SCAN+rVV10": -17.5, "CCSD(T) on a cluster": -22.3, "HSE06-D3(BJ)": -21.0, "rev-vdW-DF2": -18.5, "RPBE": -27.0, "ωB97M-V": -20.6}, "spread_in_decades": 4.8}, {"celsius": 250, "log10_per_second": {"r²SCAN+rVV10": -9.2, "CCSD(T) on a cluster": -11.9, "HSE06-D3(BJ)": -11.2, "rev-vdW-DF2": -9.8, "RPBE": -14.6, "ωB97M-V": -10.9}, "spread_in_decades": 2.7}, {"celsius": 600, "log10_per_second": {"r²SCAN+rVV10": -4.7, "CCSD(T) on a cluster": -6.3, "HSE06-D3(BJ)": -5.9, "rev-vdW-DF2": -5.1, "RPBE": -7.9, "ωB97M-V": -5.8}, "spread_in_decades": 1.6}]}, {"of": "From the adsorbed complex over saddle 1. The molecule can desorb instead, so this doesn't rank gases by how readily they react.", "rates": [{"celsius": 25, "log10_per_second": {"r²SCAN+rVV10": -16.5, "CCSD(T) on a cluster": -19.1, "HSE06-D3(BJ)": -19.5, "rev-vdW-DF2": -17.0, "RPBE": -21.1, "ωB97M-V": -17.5}, "spread_in_decades": 3.0}, {"celsius": 250, "log10_per_second": {"r²SCAN+rVV10": -4.3, "CCSD(T) on a cluster": -5.8, "HSE06-D3(BJ)": -6.0, "rev-vdW-DF2": -4.6, "RPBE": -6.9, "ωB97M-V": -4.9}, "spread_in_decades": 1.7}, {"celsius": 600, "log10_per_second": {"r²SCAN+rVV10": 2.2, "CCSD(T) on a cluster": 1.3, "HSE06-D3(BJ)": 1.2, "rev-vdW-DF2": 2.1, "RPBE": null, "ωB97M-V": 1.8}, "spread_in_decades": 1.0}]}, {"of": "Backwards from the path's end over saddle 1.", "rates": [{"celsius": 25, "log10_per_second": {"r²SCAN+rVV10": 0.2, "CCSD(T) on a cluster": -2.8, "HSE06-D3(BJ)": -0.7, "rev-vdW-DF2": 1.9, "RPBE": -3.3, "ωB97M-V": -1.5}, "spread_in_decades": 4.7}, {"celsius": 250, "log10_per_second": {"r²SCAN+rVV10": 4.9, "CCSD(T) on a cluster": 3.2, "HSE06-D3(BJ)": 4.4, "rev-vdW-DF2": 5.9, "RPBE": 3.0, "ωB97M-V": 4.0}, "spread_in_decades": 2.7}, {"celsius": 600, "log10_per_second": {"r²SCAN+rVV10": 7.3, "CCSD(T) on a cluster": 6.3, "HSE06-D3(BJ)": 7.0, "rev-vdW-DF2": 7.9, "RPBE": 6.2, "ωB97M-V": 6.8}, "spread_in_decades": 1.6}]}]}, "states": {"about": "All of these are r²SCAN+rVV10's, unless a key names another method. An atom's number is its place in the cell, and a bonded neighbour is any atom within about 1.3 times the sum of the covalent radii, which at a saddle can be a mere contact. Energies count from the surface before the step, with any arriving gas far away. An imaginary wavenumber is from DFT's curvature along a direction that the optimiser's model gave, so its size is a lower limit. Stiff vibrations are the harmonic ones above 1300 cm⁻¹, of the atoms around the reacting bonds alone. A slab's gap and edges are those of the whole thin slab at its k-points, surface states and underside included, so they aren't the material's own. Where a molecule has no bound empty level, its LUMO is a state of its box. The dipole is the whole cell's, and is positive where its positive end is on top.", "in_order": [{"state": "the surface before the step", "is": "a minimum", "lengths_Å": {"O78–H129": 2.76, "O122–H129": 0.97, "Si85–O78": 1.62}, "stiff_vibrations_per_cm": [3458, 3597, 3607], "bonded_neighbours_Å": {"O78": "Si66 1.62, Si85 1.62", "Si85": "O140 1.62, O78 1.62, O77 1.62, O120 1.64", "O122": "H129 0.97, Si87 1.64", "H129": "O122 0.97"}, "bader_charges_e": {"O78": -1.68, "Si85": 3.35, "O122": -1.47, "H129": 0.64}, "gap_eV": {"r²SCAN+rVV10": 6.47, "HSE06-D3(BJ)": 7.65}, "band_edges_from_the_vacuum_eV": {"r²SCAN+rVV10": {"highest_filled": -8.38, "lowest_empty": -1.91}, "HSE06-D3(BJ)": {"highest_filled": -9.3, "lowest_empty": -1.64}}, "dipole_e_Å": -0.06, "angles_deg": {"Si85–O78–Si66": 138}}, {"state": "the arriving gas", "is": "a molecule of HF", "lengths_Å": {"F148–H149": 0.92}, "stiff_vibrations_per_cm": [4095], "bonded_neighbours_Å": {"F148": "H149 0.92", "H149": "F148 0.92"}, "bader_charges_e": {"F148": -0.72, "H149": 0.72}, "homo_lumo_gap_eV": {"r²SCAN+rVV10": 9.73, "HSE06-D3(BJ)": 10.74}}, {"state": "the adsorbed complex", "is": "a minimum off the path, the lowest that was found with the gas whole, which may lie at another site", "energy_eV": -0.58, "lengths_Å": {"F148–H149": 0.97, "H149–O138": 1.5, "F148–H127": 1.61}, "stiff_vibrations_per_cm": [2996, 3405, 3429, 3587], "bonded_neighbours_Å": {"H127": "O120 0.98", "O138": "H145 0.99, Si90 1.63", "F148": "H149 0.97", "H149": "F148 0.97"}, "bader_charges_e": {"H127": 0.67, "O138": -1.5, "F148": -0.77, "H149": 0.74, "sum over the atoms from the gas": -0.03}, "gap_eV": {"r²SCAN+rVV10": 6.46, "HSE06-D3(BJ)": 7.64}, "dipole_e_Å": -0.22}, {"state": "the path's start", "is": "a minimum", "energy_eV": -0.07, "lengths_Å": {"Si85–F148": 3.83, "O122–H149": 1.67, "O78–H129": 2.08, "F148–H149": 0.95, "O122–H129": 0.98, "Si85–O78": 1.64}}, {"state": "saddle 1", "is": "a saddle", "energy_eV": 1.19, "lengths_Å": {"Si85–F148": 1.83, "O122–H149": 1.04, "O78–H129": 1.35, "F148–H149": 1.45, "O122–H129": 1.12, "Si85–O78": 1.73}, "angles_deg": {"H149–F148–Si85": 112, "O78–Si85–F148": 84, "F148–H149–O122": 143, "H129–O122–H149": 90, "O122–H129–O78": 162, "Si85–O78–H129": 109}, "imaginary_wavenumber_per_cm": 496, "stiff_vibrations_per_cm": [1332, 1814, 2627, 3700, 3825], "bonded_neighbours_Å": {"O78": "Si66 1.65, Si85 1.73", "Si85": "O140 1.64, O120 1.66, O77 1.72, O78 1.73, F148 1.83", "O122": "H149 1.04, H129 1.12, Si87 1.71", "H129": "O122 1.12", "F148": "Si85 1.83", "H149": "O122 1.04"}, "bader_charges_e": {"O78": -1.62, "Si85": 3.35, "O122": -1.44, "H129": 0.65, "F148": -0.84, "H149": 0.69, "sum over the atoms from the gas": -0.15}, "gap_eV": {"r²SCAN+rVV10": 6.03, "HSE06-D3(BJ)": 7.19}, "dipole_e_Å": -0.06}, {"state": "intermediate 1", "is": "a minimum", "energy_eV": 0.81, "lengths_Å": {"Si85–F148": 1.7, "O122–H149": 0.97, "O78–H129": 0.98, "F148–H149": 2.06, "O122–H129": 1.98, "Si85–O78": 1.85}}, {"state": "saddle 2", "is": "a saddle", "energy_eV": 0.98, "lengths_Å": {"Si85–F148": 1.67, "O122–H149": 0.96, "O78–H129": 0.98, "F148–H149": 2.25, "O122–H129": 2.02, "Si85–O78": 2.03}, "angles_deg": {"H149–F148–Si85": 131, "O78–Si85–F148": 75, "F148–H149–O122": 114, "H129–O122–H149": 91, "O122–H129–O78": 171, "Si85–O78–H129": 103}, "imaginary_wavenumber_per_cm": 76, "stiff_vibrations_per_cm": [3500, 3616, 3806, 3822], "bonded_neighbours_Å": {"O78": "H129 0.98, Si66 1.68, Si85 2.03", "Si85": "O120 1.64, O140 1.66, O77 1.67, O78 2.03, F148 1.67", "O122": "H149 0.96, Si87 1.66", "H129": "O78 0.98", "F148": "Si85 1.67", "H149": "O122 0.96"}, "bader_charges_e": {"O78": -1.49, "Si85": 3.34, "O122": -1.45, "H129": 0.64, "F148": -0.88, "H149": 0.64, "sum over the atoms from the gas": -0.24}, "gap_eV": {"r²SCAN+rVV10": 6.11, "HSE06-D3(BJ)": 7.3}, "dipole_e_Å": -0.03}, {"state": "the path's end", "is": "a minimum", "energy_eV": 0.43, "lengths_Å": {"Si85–F148": 1.59, "O122–H149": 0.96, "O78–H129": 0.96, "F148–H149": 2.4, "O122–H129": 2.21, "Si85–O78": 2.95}, "stiff_vibrations_per_cm": [3568, 3769, 3823, 3872], "bonded_neighbours_Å": {"O78": "H129 0.96, Si66 1.62", "Si85": "F148 1.59, O77 1.62, O140 1.63, O120 1.63", "O122": "H149 0.96, Si87 1.65", "H129": "O78 0.96", "F148": "Si85 1.59", "H149": "O122 0.96"}, "bader_charges_e": {"O78": -1.46, "Si85": 3.35, "O122": -1.44, "H129": 0.63, "F148": -0.87, "H149": 0.63, "sum over the atoms from the gas": -0.24}, "gap_eV": {"r²SCAN+rVV10": 6.31, "HSE06-D3(BJ)": 7.49}, "dipole_e_Å": 0.18}]}, "structures": {"about": "Positions in Å of the reacting groups and the atoms that hold them, with the vacuum along +z. The minima and saddles are r²SCAN+rVV10's. The slab is periodic in its plane, so two bonded atoms may be printed a cell apart.", "the path's start": "Si66 4.19 0.98 12.51; O77 1.52 -0.99 12.94; O78 3.77 0.06 13.80; Si85 2.41 -0.73 14.26; Si87 7.06 -2.31 14.25; O120 1.58 0.26 15.27; O122 6.05 -1.37 15.19; H129 5.26 -1.08 14.69; O140 2.85 -2.13 14.88; F148 4.50 -2.33 17.04; H149 5.21 -2.02 16.49", "saddle 1": "Si66 4.18 0.93 12.45; O77 1.57 -0.91 13.06; O78 3.91 -0.17 13.64; Si85 2.56 -0.87 14.46; Si87 6.91 -2.25 14.23; O120 1.61 0.21 15.29; O122 5.78 -1.14 14.89; H129 5.05 -0.67 14.17; O140 2.62 -2.51 14.55; F148 3.67 -0.84 15.92; H149 5.02 -1.26 15.58", "saddle 2": "Si66 4.14 0.90 12.45; O77 1.53 -1.16 13.27; O78 3.74 -0.20 13.66; Si85 2.19 -0.88 14.77; Si87 7.05 -2.32 14.25; O120 1.36 0.43 15.29; O122 6.10 -1.28 15.14; H129 4.53 -0.45 14.18; O140 1.70 -2.30 15.49; F148 3.46 -0.75 15.85; H149 5.53 -1.63 15.83", "the path's end": "Si66 4.22 1.05 12.43; O77 1.37 -1.33 13.48; O78 3.85 0.21 13.76; Si85 1.62 -1.19 15.08; Si87 7.06 -2.34 14.26; O120 1.25 0.31 15.61; O122 6.13 -1.36 15.21; H129 4.46 -0.49 14.06; O140 0.72 -2.30 15.87; F148 3.12 -1.51 15.47; H149 5.49 -1.78 15.80"}, "notes_on_the_results": {"doubts": ["The path's start lies 0.51 eV above the adsorbed complex. No path up to it was converged, so a higher saddle may lie there."]}, "run_times": ["search for the lowest product with the learned potential PET-MAD and D3(BJ), 2 runs (149 atoms): 820 to 1,172 s each on 16 vCPUs (AMD EPYC).", "search for the step's paths with the learned potential PET-MAD and D3(BJ) (149 atoms): 6,866 s on 16 vCPUs (Intel Xeon).", "starts for a second search with the learned potential PET-MAD and D3(BJ) (149 atoms): 794 s on 8 vCPUs (AMD EPYC).", "searches for saddles and their ends with a learned potential, and not DFT (149 atoms): 49 s on one shared H100.", "single points on a second search's paths with the learned potential PET-MAD and D3(BJ) (149 atoms): 131 s on 4 vCPUs (AMD EPYC).", "r²SCAN+rVV10 relaxation, with the learned potential PET-MAD choosing the steps, 12 runs (147 to 149 atoms): 44 to 221 s each on 16 vCPUs (AMD EPYC, Intel Xeon).", "r²SCAN+rVV10 single point, with a search for lower electronic states, 17 runs (147 to 149 atoms): 51 to 170 s each on 16 vCPUs (AMD EPYC, Intel Xeon).", "r²SCAN+rVV10 relaxation of a molecule in the DFT code, with the learned potential PET-MAD choosing the steps (2 atoms): 11 s on 8 vCPUs (AMD EPYC).", "r²SCAN+rVV10 single point of a molecule in the DFT code, with a search for lower electronic states (2 atoms): 17 s on 8 vCPUs (AMD EPYC).", "r²SCAN+rVV10 search for saddles and their ends in the DFT code, with the learned potential PET-MAD choosing the steps (149 atoms): 2,075 s on 16 vCPUs (Intel Xeon).", "first guesses at the step's saddles with the learned potential PET-MAD and D3(BJ) (149 atoms): 344 s on 16 vCPUs (Intel Xeon).", "relaxations with a learned potential, and not DFT (149 atoms): 46 s on one shared H100.", "checks of the proposed structures with the learned potential PET-MAD and D3(BJ) (149 atoms): 18 s on 8 vCPUs (Intel Xeon).", "rev-vdW-DF2 single point, with a search for lower electronic states, 2 runs (147 to 149 atoms): 62 to 67 s each on 16 vCPUs (AMD EPYC, Intel Xeon).", "RPBE single point, with a search for lower electronic states, 2 runs (147 to 149 atoms): 40 to 42 s each on 16 vCPUs (AMD EPYC).", "HSE06-D3(BJ) single point, with a search for lower electronic states, 2 runs (147 to 149 atoms): 12 to 15 s each on one H200.", "ωB97M-V single point, with a search for lower electronic states, 2 runs (147 to 149 atoms): 23 to 29 s each on one H200.", "rev-vdW-DF2 single point of a molecule in the DFT code, with a search for lower electronic states (2 atoms): 9 s on 8 vCPUs (AMD EPYC).", "RPBE single point of a molecule in the DFT code, with a search for lower electronic states (2 atoms): 6 s on 8 vCPUs (AMD EPYC).", "HSE06-D3(BJ) single point of a molecule in the DFT code, with a search for lower electronic states (2 atoms): 12 s on 8 vCPUs (AMD EPYC).", "ωB97M-V single point of a molecule in the DFT code, with a search for lower electronic states (2 atoms): 30 s on 8 vCPUs (AMD EPYC).", "rev-vdW-DF2 single points on 4 structures in the DFT code, with a search for lower electronic states (149 atoms): 213 s on 16 vCPUs (AMD EPYC).", "RPBE single points on 4 structures in the DFT code, with a search for lower electronic states (149 atoms): 127 s on 16 vCPUs (AMD EPYC).", "HSE06-D3(BJ) single points on 4 structures in the DFT code, with a search for lower electronic states (149 atoms): 54 s on one H200.", "ωB97M-V single points on 4 structures in the DFT code, with a search for lower electronic states (149 atoms): 115 s on one H200.", "r²SCAN+rVV10 force constants by finite differences in the DFT code, 5 runs (147 to 149 atoms): 670 to 1,498 s each on 16 vCPUs (AMD EPYC, Intel Xeon).", "r²SCAN+rVV10 force constants by finite differences in the DFT code (2 atoms): 25 s on 8 vCPUs (AMD EPYC).", "single points of a molecule or a capped cluster in HSE06-D3(BJ), ωB97M-V, r²SCAN+rVV10, in a triple-zeta basis, in the DFT code, 8 runs (2 to 20 atoms): 3 to 24 s each on 8 vCPUs (AMD EPYC, AMD EPYC 9755).", "CCSD(T) of a molecule or a capped cluster in a triple-zeta basis, with MP2 in a quadruple-zeta one, in the DFT code, 7 runs (18 to 20 atoms): 66 to 130 s each on 16 vCPUs (AMD EPYC, AMD EPYC 9755, Intel Xeon).", "CCSD(T) of a molecule or a capped cluster in a triple-zeta basis, with MP2 in a quadruple-zeta one, in the DFT code (2 atoms): 4 s on 8 vCPUs (AMD EPYC)."]}